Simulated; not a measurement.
{"formula": "La5IrGe2", "space_group": "Pbam", "property": "orbital make-up of the electronic states", "method": {"name": "r²SCAN, with Löwdin's projections of the states", "program": "our DFT code", "known_error": "In our tests on 61 crystals, our DFT code and VASP agreed within 0.05 eV on a centre and 1 point on a share nine times in ten, but another choice of orbitals often changes a share by 10 to 60% of itself, and typically moves a centre by 0.1 eV, or by 0.3 for an early metal's d and 0.7 for a metal's p."}, "notes": ["Our DFT code projects the states on free atoms' orbitals, made orthogonal by Löwdin's method, and our own script averages over energy, so counts and shares are approximate.", "A shell's centre is the mean energy of the middle 80% of its filled states, over all its element's atoms, and its marks are the means around their 10% and 90% points. Its count includes its share of the bonds, so a formally empty shell has one too.", "Energies are from the Fermi level, and states are counted down to −12 eV, or −17 for La 5d, Ge 4s and Ge 4p. A shell may have gaps between its marks, so its centre is a mean and needn't be a level. Weight in a distant band can pull a mark far out, and the centre too.", "Densities of states are of both spins, and are converged to about 5%, except beside narrow peaks and in dips. Those at the Fermi level are averaged over about 0.1 eV, so beside a steep edge they take in its tail.", "The rest of the states lies in shells that aren't named, such as most elements' outer s, or in no orbital, as between the atoms. Most metals' empty p shells aren't projected on, so their neighbours' counts and shares take in part of that weight.", "The d shell of La is wide enough to take in part of the neighbours' states, so its weight in the filled states and at the Fermi level can be too high.", "The f shell of La is empty in the free atom, so its count is mixed in from other states, and its weight in the filled states and at the Fermi level depends much on the projection.", "These states are calculated without spin–orbit coupling, which would split Ir 5d."], "caution": "The crystal's structure or ground state is in some doubt; see the notes after the results.", "values": {"filled_shells": {"La 5d": {"electrons_per_atom": 2.1, "centre_eV": -1.81, "lower_mark_eV": -4.9, "upper_mark_eV": -0.2}, "La 4f": {"electrons_per_atom": 0.2, "centre_eV": -1.57, "lower_mark_eV": -3.5, "upper_mark_eV": -0.2}, "Ir 5d": {"electrons_per_atom": 7.9, "centre_eV": -2.88, "lower_mark_eV": -3.3, "upper_mark_eV": -2.3}, "Ge 4s": {"electrons_per_atom": 1.4, "centre_eV": -7.73, "lower_mark_eV": -8.0, "upper_mark_eV": -7.2}, "Ge 4p": {"electrons_per_atom": 3.1, "centre_eV": -1.54, "lower_mark_eV": -2.5, "upper_mark_eV": -0.7}}, "states_at_the_fermi_level_per_eV_per_atom": 0.74, "mean_states_per_eV_per_atom_in_ranges_from_the_fermi_level": {"−1.5 to 0 eV": 0.78, "−0.3 to 0 eV": 0.79, "0 to 0.3 eV": 0.69, "0 to 1.5 eV": 1.01}, "shares_at_the_fermi_level_percent": {"La 5d": 71, "Ge 4p": 7, "La 4f": 6, "Ir 5d": 3, "the rest": 13}, "states_at_the_fermi_level_per_eV_per_atom_of_its_element": {"La 5d": 0.84, "La 4f": 0.076, "Ir 5d": 0.15, "Ge 4s": 0.007, "Ge 4p": 0.21}}, "structure": {"cell": {"a": 8.114, "b": 12.727, "c": 4.549}, "sites": [["La", "2a", 0, 0, 0], ["La", "4g", 0.1599, 0.2891, 0], ["La", "4h", 0.1838, 0.5686, 0.5], ["Ir", "2c", 0, 0.5, 0], ["Ge", "4h", 0.0617, 0.8299, 0.5]], "relaxed_in": "r²SCAN", "starting_structure": "a calculated one from the Alexandria database"}, "ground_state": {"method": "r²SCAN", "program": "our DFT code", "energy_above_hull_meV_per_atom": 15, "magnetic_order": "ferromagnetic", "kind_of_order_is_decided_in_this_method": false}, "notes_on_the_results": {"notes": ["Within 1.5 eV of the Fermi level the density of states, per eV and atom and averaged over about 0.1 eV, is highest (1.43) at +1.00 eV. Within 1.5 eV of the Fermi level it is lowest (0.46) at −0.40 eV.", "The remaining notes are on the crystal's structure and ground state.", "The crystal lies 15 meV per atom above another structure of this formula, one built by analogy with a form of Ce₅IrGe₂, in space group Pnma.", "The magnetic order is undecided, since a rougher run with opposed spins, which are slight within the atomic spheres, ended near or below parallel spins and wasn't followed up. DFT often gives a metal weak moments that the real one lacks, so this one's may not be real."]}, "run_times": {"this_property": ["Our DFT code, r²SCAN single point with density of states, 2 runs (16 atoms, 720-point k-mesh for the density of states, spin-polarised): 3.1 min (420 k-points) and 5.9 min (120 k-points) on 16 vCPUs."]}}